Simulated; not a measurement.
{"formula": "Ce3Al", "space_group": "P2_1/m", "property": "magnetic moments under pressure", "method": {"name": "r²SCAN, from cells of slightly less and more volume with the shape and atoms relaxed, at 0 K", "program": "dft", "known_error": "In our tests of r²SCAN on three strongly magnetic metals, the net moment's fall with pressure was within 12% of the measured one in two of them, but three times too small in YFe₂, and in 29 crystals whose d ln m/d ln V was 1 or more, another meta-GGA found no magnetic order in half, and typically differed by a factor of two in the rest."}, "notes": ["The remaining notes are on the crystal's structure and ground state.", "A real form can lie above another if it is made at high pressure or temperature. DFT can also misrank two forms, as r²SCAN puts rutile above anatase, and hcp Co above bcc.", "r²SCAN leaves the 4f electron of trivalent Ce at the Fermi level, which can make an insulator a metal. A partly filled 4f shell has several states in r²SCAN, and a calculation can end in one that is up to 0.1 eV per atom above the lowest.", "r²SCAN can give a metal moments that are too large, or that the real one lacks, and can choose the wrong order."], "caution": "Some of these results are doubtful; see the notes after them.", "structure": {"cell": {"a": 6.755, "b": 5.264, "c": 11.866, "beta": 88.92}, "sites": [["Ce", "2e", -0.013, 0.25, 0.1747], ["Ce", "2e", 0.2429, 0.25, 0.8952], ["Ce", "2e", 0.2274, 0.25, 0.4236], ["Ce", "2e", 0.4977, 0.25, 0.7044], ["Ce", "2e", 0.7246, 0.25, 0.8962], ["Ce", "2e", 0.7748, 0.25, 0.4274], ["Al", "2e", -0.0047, 0.25, 0.6673], ["Al", "2e", 0.501, 0.25, 0.1561]], "relaxed_in": "r²SCAN", "starting_structure": "a measured one from the Crystallography Open Database"}, "values": {"log_moment_slope_with_log_volume": null, "hydrostatic_bulk_modulus_GPa": null}, "ground_state": {"method": "r²SCAN", "program": "dft", "energy_above_hull_meV_per_atom": 11, "magnetic_order": "ferromagnetic", "kind_of_order_is_decided_in_this_method": false}, "notes_on_the_results": {"notes": ["Under pressure the energy jumps in a strained cell, as it does where the electrons end in another state, so no slope is given.", "Its elastic constants didn't settle whether the structure is mechanically stable, and these results are for it with its symmetry kept.", "The remaining notes are on the crystal's structure and ground state.", "The crystal's relaxation moved far from the starting structure.", "Its volume ends 7% smaller than in the measured structure from which it began, which is beyond the usual error.", "The crystal lies 11 meV per atom above another structure of this formula, one from the Materials Project in space group Pm-3m.", "The magnetic order is undecided, since the lowest states are too close to rank with confidence."]}, "run_times": {"this_property": ["r²SCAN relaxation in a fixed cell, 7 runs (16 atoms, 210 k-points, spin-polarised): from 13 min (5 steps) to 56 min (16 steps) on 16 vCPUs (AMD EPYC), summing to 2.4 h.", "r²SCAN relaxation in a fixed cell, 2 runs (16 atoms, 210 k-points, spin-polarised): 32 min (4 steps) and 54 min (7 steps) on 32 vCPUs (AMD EPYC).", "r²SCAN relaxation in a fixed cell, with its SCF unconverged, 2 runs (16 atoms, 210 k-points, spin-polarised): 5.1 to 6.1 min each on 16 vCPUs (AMD EPYC).", "Together these used 87 vCPU-hours."]}}